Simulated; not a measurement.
{"formula": "CaNiAl2", "space_group": "Cmcm", "property": "relaxed structure and formation energy", "method": {"name": "r²SCAN", "program": "dft", "known_error": "On alloys and other crystals with few anions or none in our tests, it missed measured formation enthalpies by 0.05 eV per atom and volumes by 1.5% on average. Its competing phases and elements may have used one too. Put on one zero, their energies agreed within 0.13 meV per atom in nine of ten, but about one magnetic run in fifty ended in another state."}, "notes": ["A learned potential took the relaxation's first steps, and DFT finished it. No distortion of lower symmetry was looked for, except any that an order of spins or orbitals brings, so the crystal may be unstable against one.", "The hull is built from a list of measured and predicted phases of these elements, in the same method. Most of those were relaxed by a learned potential and then loosely by DFT, which in a few left the potential's cell as it was.", "In our tests the cohesive energies of 22 transition metals missed by 0.4 eV per atom on average, and a compound carries its elements' errors in proportion.", "The states at the Fermi level are averaged over about 0.1 eV.", "The formation energy is relative to fcc Ca, ferromagnetic fcc Ni and fcc Al.", "Our list of phases has no other structure of this formula, so none was compared."], "structure": {"cell": {"a": 4.048, "b": 10.452, "c": 7.042}, "sites": [["Ca", "4c", 0, 0.0503, 0.25], ["Ni", "4c", 0, 0.7799, 0.25], ["Al", "8f", 0, 0.3269, 0.0593]], "relaxed_in": "r²SCAN", "before_relaxation": {"source": "a calculated one from the Alexandria database", "space_group": "Cmcm", "cell": {"a": 4.075, "b": 10.396, "c": 7.108}, "sites": [["Ca", "4c", 0, 0.0512, 0.25], ["Ni", "4c", 0, 0.7792, 0.25], ["Al", "8f", 0, 0.3295, 0.0589]]}}, "values": {"formation_energy_eV_per_atom": -0.501, "energy_above_hull_meV_per_atom": 0, "cohesive_energy_eV_per_atom": 3.98, "band_gap_eV": 0.0, "states_at_fermi_level_per_eV_per_atom": 0.45, "unenhanced_sommerfeld_coefficient_mJ_per_K2_per_mol_of_atoms": 1.07, "density_g_per_cm3": 3.4, "volume_Å3_per_atom": 18.62, "magnetic_order": "none", "dimensions_of_bonding": 3, "is_polar": false, "nearest_neighbours_Å": {"Ni–Al": 2.45, "Ca–Ni": 2.83}, "neighbours": {"Ca": "3 Ni (1 at 2.83 and 2 at 3.14 Å) and 10 Al (2 at 3.19, 4 at 3.24 and 4 at 3.37 Å)", "Ni": "6 Al (2 at 2.45 and 4 at 2.48 Å) and 3 Ca (1 at 2.83 and 2 at 3.14 Å)", "Al": "3 Ni (1 at 2.45 and 2 at 2.48 Å), 3 Al (1 at 2.69 and 2 at 2.72 Å) and 5 Ca (1 at 3.19, 2 at 3.24 and 2 at 3.37 Å)"}, "shortest_distances_of_other_pairs_Å": {"Ca–Ca": 3.67}, "lowest_mixture_of_other_formulas": [{"formula": "Ni3Al4", "space_group": "Ia-3d", "share_of_atoms": 0.583, "formation_energy_eV_per_atom": -0.654, "structure_is_from": "the Materials Project"}, {"formula": "Ca8Al3", "space_group": "P-1", "share_of_atoms": 0.229, "formation_energy_eV_per_atom": -0.185, "structure_is_from": "the Materials Project"}, {"formula": "Ca4Al5", "space_group": "P6_3/mmc", "share_of_atoms": 0.188, "formation_energy_eV_per_atom": -0.315, "structure_is_by_analogy": true}], "energy_above_that_mixture_meV_per_atom": -18}, "notes_on_the_results": {"notes": ["The relaxed crystal is itself among the listed phases, one built by analogy with a form of CaNiGa₂.", "No lower state came from starting with parallel or opposed spins."]}, "run_times": {"relaxation_and_ground_state": ["The learned potential PET-OMat, first guess at the structure, which DFT may not use (8 atoms): 9 s on 4 vCPUs (Intel Xeon).", "r²SCAN single point, 8 runs (8 atoms): from 9 s (300 k-points, light settings) to 24 s (240 k-points, spin-polarised, light settings) on 4 vCPUs (AMD EPYC), summing to 2.1 min.", "r²SCAN single point, 4 runs (16 atoms, spin-polarised, light settings): from 9 s (120 k-points) to 12 s (150 k-points) on 16 vCPUs (AMD EPYC), summing to 41 s.", "r²SCAN relaxation (8 atoms, 300 k-points, 5 steps): 11 s on 16 vCPUs (AMD EPYC).", "r²SCAN single point with band energies (8 atoms, 288 k-points, bands at 244 k-points): 11 s on 16 vCPUs (AMD EPYC).", "Together these used 26 vCPU-minutes."]}}